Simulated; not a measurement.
{"property": "adsorption energy", "adsorbate": "AlCl3", "adsorbate_name": "aluminium trichloride", "adsorbate_formula": "AlCl3", "surface": "bare Ag(111)", "series": ["Adsorption of the methylaluminium chlorides on bare Ag(111), changing the number of Cl", "Adsorption of compounds of Al on bare Ag(111), changing the ligands", "Adsorption of AlCl3 on the close-packed faces of bare metals, changing the metal"], "definition": "The energy of the slab with one adsorbate, less those of the relaxed clean slab and the free adsorbate, so that a negative one means binding. It has no zero-point, thermal or spin–orbit term.", "method": "Plane-wave PAW DFT, with a dipole correction and Gaussian smearing of 0.2 eV, extrapolated to none. r²SCAN+rVV10 relaxed the slabs at a cutoff of 570 eV with a shifted 2×2 mesh, and their energies are single points with a shifted 4×4 mesh. rev-vdW-DF2 and vdW-DF2 each relaxed the lowest structure and its references again, with no search of its own (so a looser form may be lower in it) and with the slab scaled to its own lattice, at 510 eV (570 for vdW-DF2). The free adsorbate is in a box, at Γ with 0.01 eV of smearing. The DFT code's cutoffs are the middle of a smooth edge, and its single points have its search for lower electronic states. The slab's runs have no spin.", "slab": "The slab was cut from the bulk crystal, with 4 atomic layers. The lowest 2 are held at the bulk's places. Its cell has 64 Ag, and one adsorbate on one side, which is 0.87 per nm².", "search": "The learned potential PET-MAD with D3 and another learned potential proposed poses from 208 starts and 48 further moves. DFT took a few steps in 10 trials, and went on to relax 4. The search was for the whole molecule, and didn't look for its reactions, whose products may lie much lower. Starts were put in contact, so a barrier may lie between the gas and a structure here.", "known_errors": "Against 16 measured energies of NH₃ and small organic molecules on Cu, Ag, Au and Pt, r²SCAN+rVV10 failed our check. It missed them by 0.22 eV on average (31% of their mean), always binding too strongly, and changes between like cases by 0.22 eV (42%). The other methods' errors in the energies were 11% in rev-vdW-DF2, 34% in vdW-DF2 and 55% in RPBE (4 cases). None of those adsorbates had Al or Cl. Against the RPA on its own structures, on Cu, Ru, Mo and TiN, r²SCAN+rVV10 bound molecules more strongly by 0.42 eV on average (44%, in 38 cases), and atoms and radicals by 0.45 eV (12%, in 17). rev-vdW-DF2 did so by 21% and 13%. In 70 random cases, two searches that were at least as thorough as this one differed by over 0.05 eV in five (by up to 1.2 eV, or about 50%), and in a sixth only one of them found a minimum with the molecule whole. So a lower structure is missed in a few per cent or more. In 25 cases, 1.3 to 2 times the area moved the energy by 0.02 eV on average (1%), and 0.19 at most. On ten metallic faces two more held layers moved CO's and O's energies by 0.06 eV on average (2%), and by 0.13 at most.", "notes": ["The energies count from a single molecule, but its vapour can be largely dimers or larger clusters, from which it would bind less strongly."], "adsorption_energy_eV": {"r²SCAN+rVV10": -1.37, "rev-vdW-DF2": -1.05, "vdW-DF2": -0.63}, "agreement": "The 3 functionals agree on the sign. They span 0.74 eV, or 54% of r²SCAN+rVV10's value.", "the_same_from_half_of_Al2Cl6_eV": {"r²SCAN+rVV10": -0.65, "rev-vdW-DF2": -0.42, "vdW-DF2": -0.14}, "log10_of_the_desorption_rate_per_s": {"about": "Only an estimate, which takes the binding energy for the barrier. Its prefactor of 1e16 per second is assumed, and could be off by two or three powers of ten. Each 0.1 eV of error in the energy is about another, and r²SCAN+rVV10 mostly binds too strongly, so the true rate is probably higher, and may lie outside the range. A reaction may come first.", "150 °C": {"r²SCAN+rVV10": 0, "range_over_the_functionals": [0, 8]}, "300 °C": {"r²SCAN+rVV10": 4, "range_over_the_functionals": [4, 10]}}, "in_r²SCAN+rVV10": {"geometry": {"about": "A bond here is a distance within 0.4 Å of the sum of two covalent radii, or 0.3 Å with H.", "binding": "Its Al is bonded to 3 Ag of the surface, in a hollow with an atom of the next layer beneath it.", "bonds_to_the_surface": {"adsorbate Al (which had bonds to 3 Cl) to surface Ag": {"ang": [2.79, 2.8, 2.81], "bond_index_ICOBI": [0.21, 0.21, 0.2]}}, "height_of_its_lowest_Al_over_the_outermost_Ag_ang": 2.27, "its_most_changed_bonds_free_and_adsorbed_ang": {"Al–Cl": [[2.066, 2.154], [2.066, 2.154], [2.066, 2.152]]}, "angles_free_and_adsorbed_deg": {"at its bonded Al": [[120.0, 120.0, 120.0], [111.1, 111.2, 111.4]]}, "largest_move_in_the_slab_but_for_H_ang": {"Ag": 0.04}, "shortest_distance_to_its_periodic_images_ang": 7.97}, "parts_of_the_energy_eV": {"straining_the_slab": 0.01, "straining_the_adsorbate": 0.81, "joining_the_two_in_those_shapes": -2.19}, "rVV10's_term_within_the_whole_eV": -0.46, "bader_charges_e": {"net_on_the_adsorbate's_atoms": -0.19, "at_its_closest_bonds_before_and_after": {"adsorbate Al (which had bonds to 3 Cl)": [2.44, 2.19], "surface Ag": [-0.02, -0.06]}}, "dipole_of_the_free_adsorbate_debye": 0.0, "work_function_clean_and_covered_eV": [4.51, 5.15], "d_band_centre_of_the_clean_site_from_the_fermi_level_eV": {"Ag": -4.39}, "vibrations": {"about": "Harmonic and unscaled. The slab is fixed but for atoms bonded to the adsorbate (unless 6.5 or more times as heavy as their partner), so some modes are partly the slab's. The zero-point change is with all of it fixed. The adsorbed list has only modes with over 12% of their kinetic energy on the adsorbate. Modes against the surface are rough, and those under 100 cm⁻¹ aren't listed.", "free_per_cm": [626, 624, 385, 200, 146, 145], "adsorbed_per_cm": [488, 487, 357, 215, 143, 129, 128, 124], "change_of_zero_point_energy_on_adsorption_eV": 0.0}, "other_relaxed_structures": [{"binding": "Its Al is bonded to 3 Ag of the surface, in a hollow with no atom of the next layer beneath it.", "closest_bonds": ["adsorbate Al (which had bonds to 3 Cl) to surface Ag, 2.79 Å", "adsorbate Al (which had bonds to 3 Cl) to surface Ag, 2.80 Å"], "energy_from_the_same_zero_eV": -1.37}], "structure": {"about": "In Å, from the slab's nearest atom, with z along the outward normal.", "cell_ang": [[11.53, 0.0, 0.0], [-5.765, 9.985, 0.0], [0.0, 0.0, 28.0]], "adsorbate": ["Al -1.42 0.81 2.26", "Cl -3.20 -0.23 2.90", "Cl -1.43 2.86 2.91", "Cl 0.35 -0.21 2.92"], "nearest_atoms_of_the_slab": ["Ag 0.00 0.00 0.00", "Ag -2.88 0.00 0.01", "Ag -1.44 2.49 0.01", "Ag -4.32 -2.51 -0.01", "Ag 1.45 -2.51 -0.01", "Ag 2.90 0.00 -0.01", "Ag 0.01 5.00 -0.01", "Ag -5.77 0.00 -0.02", "Ag -2.88 5.00 -0.02", "Ag -1.43 -2.52 -0.01"]}}, "as_the_other_functionals_relaxed_it": {"rev-vdW-DF2": {"lattice_longer_by_percent": 0.8, "bond_from_its_Al_to_Ag_ang": 2.81}, "vdW-DF2": {"lattice_longer_by_percent": 6.2, "binding": "Its Al is bonded to 1 Ag of the surface.", "bond_from_its_Al_to_Ag_ang": 2.69}}, "orbital_levels_from_the_vacuum_eV": {"about": "An empty level within 1.2 eV of the vacuum is left out.", "r²SCAN+rVV10": {"free_adsorbate": {"highest_filled": -8.32, "lowest_empty": -1.8}}}, "runs_below": "They are those on the slab with its adsorbate, and any that ran out of memory. The references' had like inputs, and are left out with their warnings. The first steps were stopped after six on purpose, which the DFT code can call a failure.", "run_times": ["relaxations with a learned potential, and not DFT (68 atoms): 8 s on one shared H100.", "search for poses with the learned potential PET-MAD-S 1.6.0 and D3 (68 atoms): 1,072 s on 16 vCPUs (AMD EPYC).", "r²SCAN+rVV10 first steps from several poses in the DFT code, 3 runs (68 atoms): 584 to 1,128 s each on 8 vCPUs (AMD EPYC, Intel Xeon).", "r²SCAN+rVV10 relaxation, 2 runs (68 atoms): 351 to 549 s each on 8 vCPUs (AMD EPYC, Intel Xeon).", "r²SCAN+rVV10 forces at displaced structures, for vibrations, in the DFT code (68 atoms): 4,199 s on 8 vCPUs (AMD EPYC).", "r²SCAN+rVV10 single point, 2 runs (68 atoms): 272 to 808 s each on 16 vCPUs (AMD EPYC).", "rev-vdW-DF2 relaxation (68 atoms): 124 s on 8 vCPUs (AMD EPYC).", "rev-vdW-DF2 single point (68 atoms): 122 s on 16 vCPUs (AMD EPYC).", "vdW-DF2 relaxation (68 atoms): 1,075 s on 8 vCPUs (AMD EPYC).", "vdW-DF2 single point (68 atoms): 131 s on 16 vCPUs (AMD EPYC)."]}